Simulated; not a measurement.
{"formula": "NaCu2AcF8", "space_group": "I422", "property": "a calculation that gave no result", "of": {"calculation": "magnetocrystalline anisotropy", "settings": {"functional": "r2SCAN", "self-consistent": false}}, "method": {"name": "magnetocrystalline anisotropy, for the crystal as relaxed in r²SCAN+U (U = 3 eV on Cu)", "program": "dft"}, "notes": ["The remaining notes are on the crystal's structure and ground state.", "In our tests on five chlorides and bromides, the gap in r²SCAN with a U was up to 1.5 eV too narrow. We have tested no fluoride, whose gap may be several eV too narrow.", "r²SCAN+U can choose the wrong magnetic order, or give one to a crystal that really has none."], "caution": "The crystal's structure or ground state is in some doubt; see the notes after the results.", "structure": {"cell": {"a": 5.581, "c": 10.714}, "sites": [["Na", "2a", 0, 0, 0], ["Cu", "4d", 0, 0.5, 0.25], ["Ac", "2b", 0, 0, 0.5], ["F", "16k", 0.1687, 0.3238, 0.8729]], "relaxed_in": "r²SCAN+U (U = 3 eV on Cu)", "starting_structure": "a guess, made by putting other elements into another crystal's structure, and relaxing or resizing it with learned potentials"}, "ground_state": {"method": "r²SCAN+U", "program": "dft", "energy_above_hull_meV_per_atom": 35, "magnetic_order": "antiferromagnetic", "kind_of_order_is_decided_in_this_method": false}, "notes_on_the_results": {"notes": ["The anisotropy is not settled, since the spins' response to spin–orbit coupling could not be solved in second variation. Self-consistent runs, which don't need that response, weren't made.", "The remaining notes are on the crystal's structure and ground state.", "The magnetic order is undecided, since the lowest states are too close to rank with confidence.", "The gap depends on the order: in r²SCAN+U and on the same k-points, another state, with a net moment of 2.0 μB per formula unit, has a gap that is 0.18 eV narrower."]}, "run_times": {"this_calculation": ["r²SCAN single point with force-theorem magnetic anisotropy, stopped by an error (24 atoms, 32 k-points, spin-polarised): 1.9 min on 16 vCPUs (Intel Xeon).", "r²SCAN single point (24 atoms, 32 k-points, spin-polarised): 49 s on 4 vCPUs (Intel Xeon).", "pymatgen, Ewald sums of magnetic dipoles: 2 s on 4 vCPUs (Intel Xeon).", "Together these used 34 vCPU-minutes."]}}